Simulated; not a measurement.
{"formula": "LaAgIn", "space_group": "P-6m2", "property": "orbital make-up of the electronic states", "method": {"name": "r²SCAN, with Löwdin's projections of the states", "program": "our DFT code", "known_error": "In our tests on 61 crystals, our DFT code and VASP agreed within 0.05 eV on a centre and 1 point on a share nine times in ten, but another choice of orbitals often changes a share by 10 to 60% of itself, and typically moves a centre by 0.1 eV, or by 0.3 for an early metal's d and 0.7 for a metal's p."}, "notes": ["Our DFT code projects the states on free atoms' orbitals, made orthogonal by Löwdin's method, and our own script averages over energy, so counts and shares are approximate.", "A shell's centre is the mean energy of the middle 80% of its filled states, over all its element's atoms, and its marks are the means around their 10% and 90% points. Its count includes its share of the bonds, so a formally empty shell has one too.", "Energies are from the Fermi level, and states are counted down to −12 eV, or −17 for La 5d, In 5s and In 5p. A shell may have gaps between its marks, so its centre is a mean and needn't be a level. Weight in a distant band can pull a mark far out, and the centre too.", "Densities of states are of both spins, and are converged to about 5%, except beside narrow peaks and in dips. Those at the Fermi level are averaged over about 0.1 eV, so beside a steep edge they take in its tail.", "The rest of the states lies in shells that aren't named, such as most elements' outer s, or in no orbital, as between the atoms. Most metals' empty p shells aren't projected on, so their neighbours' counts and shares take in part of that weight.", "The d shell of La is wide enough to take in part of the neighbours' states, so its weight in the filled states and at the Fermi level can be too high.", "The f shell of La is empty in the free atom, so its count is mixed in from other states, and its weight in the filled states and at the Fermi level depends much on the projection.", "These states are calculated without spin–orbit coupling, which would split In 5p."], "caution": "The crystal's structure or ground state is in some doubt; see the notes after the results.", "values": {"filled_shells": {"La 5d": {"electrons_per_atom": 2.1, "centre_eV": -2.05, "lower_mark_eV": -5.7, "upper_mark_eV": -0.3}, "La 4f": {"electrons_per_atom": 0.1, "centre_eV": -1.27, "lower_mark_eV": -4.7, "upper_mark_eV": -0.2}, "Ag 4d": {"electrons_per_atom": 9.7, "centre_eV": -5.02, "lower_mark_eV": -5.5, "upper_mark_eV": -4.5}, "In 5s": {"electrons_per_atom": 1.2, "centre_eV": -5.56, "lower_mark_eV": -6.8, "upper_mark_eV": -2.5}, "In 5p": {"electrons_per_atom": 2.4, "centre_eV": -1.65, "lower_mark_eV": -4.6, "upper_mark_eV": -0.3}}, "states_at_the_fermi_level_per_eV_per_atom": 0.58, "mean_states_per_eV_per_atom_in_ranges_from_the_fermi_level": {"−1.5 to 0 eV": 0.66, "−0.3 to 0 eV": 0.54, "0 to 0.3 eV": 0.76, "0 to 1.5 eV": 0.66}, "shares_at_the_fermi_level_percent": {"La 5d": 54, "In 5p": 30, "La 4f": 5, "Ag 4d": 3, "In 5s": 1, "the rest": 7}, "states_at_the_fermi_level_per_eV_per_atom_of_its_element": {"La 5d": 0.93, "La 4f": 0.084, "Ag 4d": 0.056, "In 5s": 0.019, "In 5p": 0.52}}, "structure": {"cell": {"a": 4.94, "c": 3.772}, "sites": [["La", "1a", 0, 0, 0], ["Ag", "1d", "1/3", "2/3", 0.5], ["In", "1f", "2/3", "1/3", 0.5]], "relaxed_in": "r²SCAN", "starting_structure": "a calculated one from the Alexandria database"}, "ground_state": {"method": "r²SCAN", "program": "our DFT code", "energy_above_hull_meV_per_atom": 21, "magnetic_order": "ferromagnetic", "kind_of_order_is_decided_in_this_method": false}, "notes_on_the_results": {"notes": ["Within 1.5 eV of the Fermi level the density of states, per eV and atom and averaged over about 0.1 eV, is highest (1.07) at the upper end of that range. Within 1.5 eV of the Fermi level it is lowest (0.36) at the lower end of that range.", "The remaining notes are on the crystal's structure and ground state.", "The crystal lies 21 meV per atom above another structure of this formula, one from Alexandria in space group Imm2.", "The magnetic order is undecided, since the lowest states are too close to rank with confidence. DFT often gives a metal weak moments that the real one lacks, so this one's may not be real."]}, "run_times": {"this_property": ["Our DFT code, r²SCAN single point with density of states (3 atoms, 640 k-points, 3,825-point k-mesh for the density of states, spin-polarised): 58 s on 4 vCPUs (AMD EPYC)."]}}